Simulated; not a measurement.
{"what": "The passage of one H atom through monolayer h-BN with a single B vacancy.", "series": ["Non-metal atoms through monolayer h-BN with a single B vacancy (the atom changes)", "H atoms through openings in monolayer h-BN (the opening changes)"], "method": "Plane-wave PAW DFT in VASP 6.6.1, with Gaussian smearing of 0.01 eV, and a correction of the energy for the cell's dipole. Structures, and every value that names no other method, are from r²SCAN+rVV10 on Γ alone, at its own lattice constant. Structures, paths and vibrations are on quicker settings (450 eV, coarser grids and softer datasets), and the values under energies are single points at 500 eV. At each minimum and top the next lower total moment was tried too. So was the next higher, if the free guest and the empty sheet have that much, if moments were opposed, or if the gap for turning a spin was under 1.2 eV. Where a low-lying state had two or more unpaired electrons on separate atoms, one start with those opposed was tried as well. The values of HSE06+D3(BJ), rev-vdW-DF2, RPBE+D3(0) are single points at those structures, from r²SCAN+rVV10's lowest spin state and any of another total within 0.4 eV, and not their own minima or saddles. D3 is added by the library dftd3, with no three-body term. The periodic cell is neutral, with one guest, and the sheet free-standing, with no substrate or field. Spin is collinear, with no spin–orbit coupling. Energies are static, with no zero-point or thermal terms, except where they say so.", "search": "The learned potential PET-MAD-S 1.6 proposed the structures: it dropped the atom on up to ten spots of each face (or of one, where they're alike) and put it at 16 random places in the sheet, all within 2.3 Å of the defect's middle, and relaxed 1 way through, of which 1 had its minima relaxed in DFT. The minima and tops given here were then relaxed in r²SCAN+rVV10, with every atom free and the cell fixed, by our own optimiser. A hop's images were roughly relaxed across it, each with a spring to its proposed place, and its saddle was then converged with no spring. A saddle's order was tested only in the guest's own vibrations. The atom was also dropped into the widest channel in r²SCAN+rVV10 itself, and straight over the potential's best landing if that lay within the sheet and no other drop had reached it. The potential disfavours an unbonded atom, so DFT also followed the way straight through the widest channel. The potential's ways were then considered only if that had a barrier of over 0.3 eV, and without their hops to or from minima over its top. The path is the lowest over all those hops, which may be joined through copies by symmetry. Hops that looked far lower than the highest weren't climbed. No path was tried on which the atom stays behind in place of one of the sheet's, or carries one away, so a lower route may exist.", "lab_check": "This kind missed its only measured barrier: r²SCAN+rVV10 gives 4.2 eV for H through flat graphene, four times the 1.0 eV that one lab infers for it (Sun et al., arXiv:1912.09220), perhaps of another process. H's binding to graphene is within 3% of a value inferred from its lifetime on graphite, and Si's bond in graphene's vacancy within 4% of its imaged length. Six of seven observed sites or moments are right. The exception is H on h-BN, which is seen on B in a thin film, and here rests unbonded. Nothing is checked for the chalcogenides, or for a barrier at a defect.", "known_errors": "The search can miss a lower path or minimum. Two random cases that were searched again, harder and from another seed, gave the same within 1 meV, which is too few to say how often. The cell's size is still untested for atoms. The other functionals are at the main one's lattice constant, so part of their spread is strain. In graphene and h-BN, RPBE gains about 0.8 eV for each Å by which the sheet's bonds lengthen in all, which can be most of a low barrier, and rev-vdW-DF2 a third of that. ", "definitions": "A minimum counts if the guest has pulled none of the sheet's atoms from its place and lies within 3.1 Å of the defect's axis, or else only where no other was found. A landing is the lowest such one that an atom dropped from that side relaxed into, which can lie within the sheet, or any lower one on the paths at over 0.5 Å from the middle on that side, if the way from there has the same top. A barrier is the path's top over that landing, so it leaves out the energy to get away again afterwards. The binding energy is the free atom's and the empty sheet's, less that of the deepest minimum that counts, which needn't lie on the path. A height is over the sheet's middle plane, as that lies about the atom. ", "empty_sheet": {"cell": "N36B35", "lattice_constant_A": 2.498, "faces_are_alike": true, "widest_straight_channel_radius_to_the_nuclei_A": 1.55, "buckling_A": 0.58, "cell_moment_muB": {"r²SCAN+rVV10": 1.0, "HSE06+D3(BJ)": 1.0, "rev-vdW-DF2": 1.0, "RPBE+D3(0)": 1.0}, "largest_opposed_moments_in_the_atoms'_spheres_muB": {"r²SCAN+rVV10": [0.61, -0.55], "HSE06+D3(BJ)": [0.62, -0.57], "rev-vdW-DF2": [0.52, -0.38], "RPBE+D3(0)": [0.53, -0.42]}, "gap_between_the_cells_levels_at_Γ_eV": {"r²SCAN+rVV10": 1.27, "HSE06+D3(BJ)": 2.17}, "about": "It was relaxed from the lowest form that an earlier search, in our DFT code, had found from starts near the plain cut. One whose atoms have hopped to other sites could be lower.", "largest_move_as_the_opening_relaxed_A": 0.33}, "free_atom_moment_muB": {"r²SCAN+rVV10": 1.0, "HSE06+D3(BJ)": 1.0, "rev-vdW-DF2": 1.0, "RPBE+D3(0)": 1.0}, "outcome": "In r²SCAN+rVV10 no hump of the path rises 0.02 eV over its highest minimum, so that minimum is given as its top. In r²SCAN+rVV10 the top lies 5.1 eV under the free atom, so the barrier and any rate are only those of moving between two bound sites, and not of getting free. In r²SCAN+rVV10 the opening holds the atom 5.0 eV more tightly than the perfect sheet's face does, so getting away costs more than passing.", "energies": {"barrier_from_above_eV": {"r²SCAN+rVV10": 0.0, "HSE06+D3(BJ)": 0.0, "rev-vdW-DF2": 0.0, "RPBE+D3(0)": 0.0}, "binding_energy_eV": {"r²SCAN+rVV10": 5.06, "HSE06+D3(BJ)": 5.15, "rev-vdW-DF2": 5.09, "RPBE+D3(0)": 4.9}, "top_over_the_free_atom_eV": {"r²SCAN+rVV10": -5.06, "HSE06+D3(BJ)": -5.15, "rev-vdW-DF2": -5.09, "RPBE+D3(0)": -4.9}, "deepest_minimum_over_half_a_molecule_of_H₂_eV": {"r²SCAN+rVV10": -2.73, "HSE06+D3(BJ)": -2.89, "rev-vdW-DF2": -2.67, "RPBE+D3(0)": -2.62}, "top_over_half_a_molecule_of_H₂_eV": {"r²SCAN+rVV10": -2.73, "HSE06+D3(BJ)": -2.89, "rev-vdW-DF2": -2.67, "RPBE+D3(0)": -2.62}, "deepest_minimum_over_an_adatom_on_the_perfect_sheet_eV": {"r²SCAN+rVV10": -4.99, "HSE06+D3(BJ)": -5.12, "rev-vdW-DF2": -5.02, "RPBE+D3(0)": -4.85}, "top_over_an_adatom_on_the_perfect_sheet_eV": {"r²SCAN+rVV10": -4.99, "HSE06+D3(BJ)": -5.12, "rev-vdW-DF2": -5.02, "RPBE+D3(0)": -4.85}}, "agreement": {"barrier_from_above": "The 4 functionals span 0.000 eV, and agree on the sign.", "binding_energy": "The 4 functionals span 0.25 eV (5% of r²SCAN+rVV10's value), and agree on the sign.", "top_over_the_free_atom": "The 4 functionals span 0.25 eV (5% of r²SCAN+rVV10's value), and agree on the sign."}, "landing_from_above": {"height_A": 0.36, "nearest_neighbours_A": {"N": [1.01]}, "moment_in_the_guest's_paw_sphere_muB": 0.0, "guest_bader_charge_e": 0.49, "largest_move_of_a_sheet_atom_A": 0.71, "cell_moment_muB": 0, "largest_opposed_moments_in_the_atoms'_spheres_muB": {"r²SCAN+rVV10": [0.6, -0.6], "HSE06+D3(BJ)": [0.61, -0.61], "rev-vdW-DF2": [0.52, -0.52], "RPBE+D3(0)": [0.53, -0.53]}, "gap_between_the_cells_levels_at_Γ_eV": {"r²SCAN+rVV10": 1.51, "HSE06+D3(BJ)": 2.44}}, "top_of_the_path": {"height_A": 0.36, "nearest_neighbours_A": {"N": [1.01]}, "moment_in_the_guest's_paw_sphere_muB": 0.0, "guest_bader_charge_e": 0.49, "largest_move_of_a_sheet_atom_A": 0.71, "cell_moment_muB": 0, "largest_opposed_moments_in_the_atoms'_spheres_muB": {"r²SCAN+rVV10": [0.6, -0.6], "HSE06+D3(BJ)": [0.61, -0.61], "rev-vdW-DF2": [0.52, -0.52], "RPBE+D3(0)": [0.53, -0.53]}, "gap_between_the_cells_levels_at_Γ_eV": {"r²SCAN+rVV10": 1.51, "HSE06+D3(BJ)": 2.44}, "energy_of_deforming_the_sheet_alone_eV": 0.15}, "held_in_the_widest_channel": {"about": "In r²SCAN+rVV10 on the quicker settings, with the atom held at the height at which that is narrowest, and all else roughly relaxed on a spring. It needn't be a minimum or a saddle.", "over_the_free_atom_eV": -4.74}, "path": {"about": "From above to below, in r²SCAN+rVV10 on the quicker settings. Energies count from the landing from above, and the images' include the smearing's entropy. Images are only roughly relaxed, on springs, and can lie a few per cent over a saddle. Of two humps in a hop that mirror each other only one was climbed.", "steps": [{"minimum_eV": 0.0, "height_A": 0.36, "nearest_neighbours_A": {"N": [1.01]}}, {"hop": "climbed", "top_eV": "at one of its ends", "images_height_A": [0.36, 0.16, -0.03, -0.22, -0.41], "images_eV": [0.0, 0.01, 0.02, 0.01, 0.0], "images_cell_moment_muB": [0.0, 0.0, 0.0, 0.0, 0.0]}, {"minimum_eV": 0.0, "height_A": -0.36, "nearest_neighbours_A": {"N": [1.01]}}], "crosses_this_far_from_the_axis_A": 0.5, "higher_paths_tops_eV": [0.6]}, "structures": {"about": "Cartesian positions in Å, from r²SCAN+rVV10, of the guest and then of 24 of the sheet's atoms about its way.", "cell": [[14.99, 0.0, 0.0], [-7.495, 12.982, 0.0], [0.0, 0.0, 14.0]], "empty": ["N 1.34 -0.77 -0.01", "B -1.26 2.15 0.11", "N 0.02 1.58 0.28", "N -1.25 3.61 0.11", "B 1.22 -2.18 0.00", "N 2.49 -2.88 0.02", "B 2.49 0.03 -0.01", "N 3.75 -0.72 -0.02", "B 1.28 2.18 0.11", "N 2.52 1.46 0.01", "B 0.00 4.33 0.10", "N 1.26 3.63 0.10", "B 3.74 -2.16 0.00", "B 3.76 2.18 -0.01", "N -3.75 -0.73 -0.11", "B -3.75 -2.17 -0.10", "N -2.51 -2.90 -0.10", "B -2.50 0.01 -0.12", "N -1.36 -0.81 -0.30", "B -3.75 2.16 0.00", "N -2.50 1.44 -0.01", "B 0.00 -4.34 0.01", "B -1.25 -2.20 -0.12", "N -0.01 -2.91 -0.02"], "landing_from_above": ["H -0.49 -0.28 0.63", "N 1.41 -0.79 0.39", "B -1.27 2.16 0.22", "N 0.02 1.62 0.40", "N -1.25 3.61 0.11", "B 1.23 -2.18 0.21", "N 2.50 -2.89 0.10", "B 2.53 0.02 0.13", "N 3.77 -0.72 0.03", "B 1.28 2.18 0.13", "N 2.52 1.45 0.03", "B 0.00 4.33 0.03", "N 1.26 3.62 0.03", "B 3.75 -2.17 0.04", "B 3.76 2.17 -0.08", "N -3.77 -0.73 0.05", "B -3.76 -2.17 0.01", "N -2.52 -2.90 0.05", "B -2.53 -0.02 0.22", "N -1.35 -0.78 0.41", "B -3.75 2.16 0.06", "N -2.51 1.43 0.18", "B -0.01 -4.33 0.06", "B -1.28 -2.18 0.22", "N -0.01 -2.89 0.17"], "top_of_the_path": ["H -0.49 -0.28 0.63", "N 1.41 -0.79 0.39", "B -1.27 2.16 0.22", "N 0.02 1.62 0.40", "N -1.25 3.61 0.11", "B 1.23 -2.18 0.21", "N 2.50 -2.89 0.10", "B 2.53 0.02 0.13", "N 3.77 -0.72 0.03", "B 1.28 2.18 0.13", "N 2.52 1.45 0.03", "B 0.00 4.33 0.03", "N 1.26 3.62 0.03", "B 3.75 -2.17 0.04", "B 3.76 2.17 -0.08", "N -3.77 -0.73 0.05", "B -3.76 -2.17 0.01", "N -2.52 -2.90 0.05", "B -2.53 -0.02 0.22", "N -1.35 -0.78 0.41", "B -3.75 2.16 0.06", "N -2.51 1.43 0.18", "B -0.01 -4.33 0.06", "B -1.28 -2.18 0.22", "N -0.01 -2.89 0.17"]}, "run_times": ["r²SCAN+rVV10 relaxations of the perfect sheet's unit in VASP, at eight lattice constants (2 atoms): 412 s on 8 vCPUs (AMD EPYC).", "r²SCAN+rVV10 relaxation in VASP, with any trials of other spin states, 5 runs (71 to 72 atoms): 2,662 to 9,115 s each on 16 vCPUs (AMD EPYC, Intel Xeon).", "a search for resting places and paths, by the learned potential PET-MAD-S 1.6 (72 atoms): 215 s on 8 vCPUs (AMD EPYC).", "r²SCAN+rVV10 relaxation of one image across its path, in VASP, 15 runs (72 atoms): 1,086 to 4,614 s each on 16 vCPUs (AMD EPYC, Intel Xeon).", "r²SCAN+rVV10 search for a saddle in VASP, which didn't settle, 2 runs (72 atoms): 9,624 to 21,337 s each on 16 vCPUs (AMD EPYC).", "r²SCAN+rVV10 search for the lowest crossing of two spin states, in VASP, 2 runs (72 atoms): 6,929 to 9,803 s each on 16 vCPUs (AMD EPYC).", "r²SCAN+rVV10 search for a saddle in VASP, with the guest's vibrations and any trials of other spin states there (72 atoms): 8,452 s on 16 vCPUs (AMD EPYC).", "single points in VASP, with any trials of other spin states, by r²SCAN+rVV10, rev-vdW-DF2, RPBE+D3(0), 2 runs (71 to 72 atoms): 1,707 to 1,747 s each on 16 vCPUs (AMD EPYC).", "single points in VASP, with any trials of other spin states, by r²SCAN+rVV10, HSE06+D3(BJ), 2 runs (71 to 72 atoms): 922 to 1,051 s each on 32 vCPUs (AMD EPYC).", "single points in VASP, with any trials of other spin states, by r²SCAN+rVV10 (71 atoms): 2,042 s on 16 vCPUs (Intel Xeon).", "single points in VASP, with any trials of other spin states, by r²SCAN+rVV10, rev-vdW-DF2, RPBE+D3(0), 2 runs (1 to 2 atoms): 171 to 366 s each on 8 vCPUs (AMD EPYC).", "single points in VASP, with any trials of other spin states, by r²SCAN+rVV10, HSE06+D3(BJ), 2 runs (1 to 2 atoms): 130 to 234 s each on 8 vCPUs (AMD EPYC).", "single points in VASP, with any trials of other spin states, by r²SCAN+rVV10 (1 atoms): 94 s on 8 vCPUs (AMD EPYC).", "r²SCAN+rVV10 relaxation in VASP, with any trials of other spin states (2 atoms): 126 s on 8 vCPUs (AMD EPYC)."]}